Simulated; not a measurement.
{"material": "amorphous Ge₂₇Si₂₄Se₂₆Te₂₃", "nominal_atomic_percent": {"Ge": 27.0, "Se": 26.0, "Si": 24.0, "Te": 23.0}, "how_its_cells_were_made": "A learned potential (a NEP) cooled 6 melts of about 100 atoms (starting temperature 1200 K) at 0.7 K/ps, under 0.3 GPa, and another, PET-MAD, annealed them. VASP, in r²SCAN+rVV10 without spin, then relaxed each glass's atoms and volume at 0 K. The melts were cooled under a load, which was chosen to bring six trial glasses near their measured densities. So fast a quench leaves more disorder than a real glass has, and the composition may really crystallise or unmix.", "cells": 6, "density": {"method": "The volume that VASP's r²SCAN+rVV10 gave after the learned potential's quench.", "known_error": "It was about 4% under the measured density in 32 chalcogenide glasses and films.", "g_per_cm3": 4.37}, "thermal_conductivity": {"method": "Calculated by the harmonic theory of Allen and Feldman, in r²SCAN+rVV10 without spin, by our plane-wave PAW DFT code. That relaxed each cell's atoms again at its volume, to 0.003 eV/Å, and found its force constants by perturbation theory, at 300 eV and Γ. They were interpolated to 4×4×4 wavevectors, with the long-ranged forces of the Born charges. Those forces are left out in cell 4, where the filled and empty levels at that k-point, which may be a defect's, lie within 0.5 eV, and the levels there are smeared by 0.05 eV. A mode's diffusivity sums its couplings to the others by the heat flux, and we gave that sum's delta function a Gaussian's standard deviation of 0.44 to 0.47 meV, which is four spacings of the lower half of the modes. The modes have Bose–Einstein statistics, and the structure is frozen at every temperature. Anharmonicity, the long free paths of sound waves, any electrons' heat and a film's interfaces are left out.", "known_error": "It usually reads low, and it failed its check on changes. For about 35 chalcogenide glasses and films at room temperature, it gave a median of about 0.75 of the measured value, and 0.6 to 1.15 for eight in ten. Most bulk selenides read about 0.7, as did Ge₂Sb₂Te₅, the best-measured film, while one laboratory's films and two Te-rich glasses mostly read high. It followed the changes among bulk Ge–Ga–Se glasses, but among like tellurides it did worse than assuming none. Other temperatures are unchecked, and many such glasses soften or crystallise below 600 K.", "numerical_tests": "In tests on about ten chalcogenide cells, another k-point moved the value at 300 K by up to 4%, and the recommended 500 eV by about 1% at most. Leaving out the Born charges' forces lowered it by 2 to 6%. VASP's force constants, with our own sum, gave 7% more in one cell. Twice the atoms moved GeSe₂'s by −1 ± 3%.", "at_300_k_w_per_m_k": 0.166, "its_standard_error_over_the_cells": 0.003, "by_cell_at_300_k_w_per_m_k": {"1": 0.163, "2": 0.173, "3": 0.161, "4": 0.179, "5": 0.158, "6": 0.16}, "thermal_diffusivity_at_300_k_mm2_per_s": 0.126, "by_temperature_w_per_m_k": {"100 K": 0.147, "150 K": 0.157, "200 K": 0.162, "250 K": 0.164, "300 K": 0.166, "400 K": 0.167, "500 K": 0.168, "600 K": 0.168}}, "minimum_thermal_conductivity": {"method": "Cahill and Pohl's formula, for comparison, with the speeds of sound from Voigt's averages of VASP's r²SCAN+rVV10 elastic constants. For those a learned potential proposed how the ions follow a strain.", "known_error": "It reads high. For about 35 chalcogenides, the value at 300 K was a median 1.3 times the measured one, and 1.1 to 2.1 for eight in ten. Such cells' Young's moduli average about 14% under the measured ones, so the speeds are probably a little low.", "longitudinal_and_transverse_speeds_km_per_s": [2.97, 1.66], "at_300_k_w_per_m_k": 0.36, "at_high_temperature_w_per_m_k": 0.37}, "thermodynamics": {"method": "Our harmonic sums over the same r²SCAN+rVV10 modes of our DFT code, at constant volume.", "known_error": "They weren't checked against measurements. They leave out anharmonicity, expansion, the glass transition and the configurational entropy.", "heat_capacity_j_per_g_k": {"100 K": 0.204, "150 K": 0.249, "200 K": 0.275, "250 K": 0.291, "300 K": 0.3, "400 K": 0.311, "500 K": 0.317, "600 K": 0.32}, "vibrational_entropy_at_300_k_j_per_k_and_mole_of_atoms": 37.0, "zero_point_energy_mev_per_atom": 33.3}, "vibrations": {"method": "Our sums over the same harmonic r²SCAN+rVV10 modes and Allen–Feldman diffusivities of our DFT code, with the cells pooled. A participation ratio is 1 where all atoms share a mode's energy equally.", "known_error": "They weren't checked against measurements. In four cells of various glasses, VASP's wavenumbers agreed within about 5 cm⁻¹ (root mean square). So small a cell describes the lowest band poorly, and overstates a localised mode's participation ratio.", "columns": ["per cent of the modes", "their mean diffusivity in mm²/s", "per cent of the conductivity at 300 K", "their mean participation ratio at Γ", "per cent of the infrared intensity at Γ, by the Born charges of cells 1, 2, 3, 5 and 6"], "by_wavenumber_per_cm": {"0 to 50": [12.0, 0.35, 36.1, 0.31, 1.5], "50 to 100": [25.4, 0.189, 41.1, 0.39, 5.5], "100 to 150": [15.7, 0.097, 12.8, 0.32, 7.0], "150 to 200": [11.6, 0.053, 5.0, 0.19, 10.2], "200 to 250": [9.6, 0.028, 2.1, 0.12, 10.5], "250 to 300": [5.0, 0.013, 0.5, 0.08, 6.7], "300 to 350": [4.7, 0.017, 0.6, 0.05, 16.5], "350 to 400": [7.0, 0.023, 1.1, 0.06, 22.5], "400 to 450": [5.3, 0.015, 0.5, 0.06, 13.6], "450 to 500": [3.0, 0.008, 0.1, 0.04, 5.6], "500 to 550": [0.6, 0.004, 0.0, 0.04, 0.3]}}, "dielectric_response": {"method": "Perturbation theory in r²SCAN+rVV10 by our DFT code, on one shifted k-point, with the ions' part from the harmonic modes at Γ. One soft mode can dominate that part in a cell, so these are medians over cells 1, 2, 3, 5 and 6.", "known_error": "These weren't checked against measurements, and defect levels in a quenched cell's gap can inflate them. In 99 chalcogenide cells the electronic constant was a median 6% above that of a method in VASP, and the static one 9%. In cells 1, 2, 3, 5 and 6, the program warned that the k-points may be too few for this response.", "electronic_dielectric_constant": 10.5, "static_dielectric_constant": 14.2, "mean_born_charges_e": {"Ge": 1.18, "Se": -1.64, "Si": 1.53, "Te": -1.13}}, "run_times": ["r²SCAN+rVV10 relaxation, perturbation theory with a field and Allen–Feldman sums in our DFT code, 5 runs (100 atoms): 708 to 951 s each on 16 vCPUs (AMD EPYC).", "r²SCAN+rVV10 relaxation, perturbation theory and Allen–Feldman sums in our DFT code (100 atoms): 881 s on 16 vCPUs (AMD EPYC)."]}